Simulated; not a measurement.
{"formula": "La2SbS", "space_group": "R-3m", "property": "Mössbauer parameters", "of": {"nucleus": "121Sb"}, "method": {"name": "r²SCAN+rVV10", "program": "dft", "known_error": "In our tests its isomer shifts missed 16 measured ones by 0.5 mm/s on average, and its quadrupole couplings missed 83 measured ones of various elements, three of them Sb's, by 10% in the median."}, "notes": ["The parameters are for atoms at rest. Velocities are for the γ ray of 37.13 keV. The coupling is eQVzz, for the ground level's tabulated quadrupole moment Q of −543 mb (Stone, IAEA, INDC(NDS)-0833, 2021).", "The isomer shift is against InSb, from the density at the nucleus by a straight line that is fitted to the measured shifts of 16 sites. In our tests that line put InSb itself at +0.47 mm/s, and not at zero. How well it ranks similar crystals hasn't been tested.", "Spin–orbit coupling is left out, which can move the gradients at and beside Sb. In our tests it moved some heavy elements' by next to nothing, and Bi's in Bi₂Se₃ by over half."], "structure": {"cell": {"a": 4.399, "c": 21.365}, "sites": [["La", "6c", 0, 0, 0.2433], ["Sb", "3a", 0, 0, 0], ["S", "3b", 0, 0, 0.5]], "relaxed_in": "r²SCAN+rVV10", "starting_structure": "a calculated one from the Alexandria database"}, "values": {"sites": {"Sb": {"isomer_shift_mm_per_s": 1.15, "quadrupole_coupling_mm_per_s": -0.79, "Vzz_1e21_V_per_m2": 1.8, "asymmetry": 0, "Vzz_axis": "along c"}}}, "ground_state": {"method": "r²SCAN+rVV10", "program": "dft", "energy_above_hull_meV_per_atom": 39, "magnetic_order": "none"}, "notes_on_the_results": {"notes": ["By Löwdin's projections, Sb's valence shell holds 1.51 s and 3.85 p electrons, of which the p orbital along the axis of Vzz holds 1.28 electrons, and the two across it 1.28 each on average. These counts move charge from anions to cations, so they compare only between sites with like neighbours, and to about 0.03 electron. In our tests an imbalance of under 0.2 electron followed the gradient poorly. In a few test crystals an s electron was worth about −19 mm/s of shift, and a p electron +1."]}, "run_times": {"this_property": ["r²SCAN+rVV10 single point with electric field gradients, 2 runs (4 atoms): 11 s (4,000 k-points) and 18 s (8,788 k-points) on 16 vCPUs (AMD EPYC).", "r²SCAN+rVV10 single point (4 atoms, 2,048 k-points): 25 s on 4 vCPUs (AMD EPYC).", "Together these used 9.4 vCPU-minutes."]}}